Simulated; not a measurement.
{"formula": "MnP3O9", "space_group": "Pccn", "property": "effective masses", "method": {"name": "r²SCAN+U without spin–orbit coupling or phonons, as the bare bands' conductivity masses, averaged over each edge's carriers at 300 K", "program": "The DFT code and BoltzTraP2 26.3.1"}, "notes": ["A carrier's mass is the harmonic mean over directions.", "The distance to the next band is the least at one k-point, among the states within 0.1 eV of the edge.", "The moments are held in their order, which a real crystal may have lost at 300 K. Another order, even of nearly the same energy, can halve or double a heavy mass.", "Values are capped at 50 mₑ. A heavier mass is only rough, and the interpolation's noise can make it far too light.", "These masses can depend strongly on the U, and with the same U two codes differed by a quarter in one of our tests. Real carriers in such a crystal may hop as small polarons, which are left out.", "The remaining notes are on the crystal's structure and ground state.", "In our tests on oxides, the gap in r²SCAN with a U missed measured ones by 0.5 eV on average, and was about as often too wide as too narrow.", "r²SCAN+U can choose the wrong magnetic order, or give one to a crystal that really has none."], "caution": "Some of these results are doubtful; see the notes after them.", "values": {"electron_mass_mₑ": 1.7, "electron_masses_by_direction_mₑ": {"along b": 0.77, "along a": 2.2, "along c": "over 50"}, "electron_density_of_states_mass_mₑ": 7.5, "effective_density_of_conduction_states_at_300_K_per_cm3": 5.1e+20, "conduction_bottom_at": "Γ", "distance_to_the_next_conduction_band_of_its_spin_eV": 0.48, "hole_mass_mₑ": 3.8, "hole_masses_by_direction_mₑ": {"along a": 2.3, "along b": 2.8, "along c": "over 50"}, "hole_density_of_states_mass_mₑ": 5.8, "effective_density_of_valence_states_at_300_K_per_cm3": 3.5e+20, "valence_top_at": "Γ", "distance_to_the_next_valence_band_of_its_spin_eV": 0.05}, "structure": {"cell": {"a": 6.407, "b": 10.729, "c": 9.71}, "sites": [["Mn", "4a", 0, 0, 0], ["P", "4c", 0.25, 0.25, 0.0834], ["P", "8e", 0.1333, 0.6357, 0.7855], ["O", "4d", 0.25, 0.75, 0.2119], ["O", "8e", 0.0932, 0.1925, 0.6903], ["O", "8e", 0.1095, 0.5338, 0.6809], ["O", "8e", 0.1518, 0.1525, 0.995], ["O", "8e", 0.2345, 0.6016, 0.9167]], "relaxed_in": "r²SCAN+U (U = 1.7 eV on Mn)", "starting_structure": "a calculated one from the Open Quantum Materials Database"}, "ground_state": {"method": "r²SCAN+U", "program": "dft", "energy_above_hull_meV_per_atom": 0, "magnetic_order": "antiferromagnetic"}, "notes_on_the_results": {"notes": ["Electrons, whose edge lies at Γ: 0.77 mₑ along b, 2.17 along a and 920 along c, with a harmonic mean of 1.71. Their density-of-states mass, with all bands and valleys, is 7.49 mₑ. At the edge's own wavevector, the next band of its spin lies 0.67 eV higher. Among the states within 0.1 eV of the edge, that vertical distance falls to about 0.48 eV.", "Holes, whose edge lies at Γ: 2.32 mₑ along a, 2.83 along b and 74 along c, with a harmonic mean of 3.76. Their density-of-states mass, with all bands and valleys, is 5.77 mₑ. At the edge's own wavevector, the next band of its spin lies 0.37 eV lower. Among the states within 0.1 eV of the edge, that vertical distance falls to about 0.05 eV.", "The gap of these bands, 1.51 eV, is well under HSE06's, 3.14, but HSE06 can overstate the gaps of such compounds, so either may be the nearer.", "A check of the slopes at some points suggests that the interpolation makes the holes about 8% too heavy."], "on_the_method": {"known_error": "We have no test on magnets or on bands as narrow as its holes', whose masses depend strongly on the functional and the U, and whose real carriers often hop as small polarons."}}, "run_times": {"this_property": ["r²SCAN+U single point with band energies, 6 runs (52 atoms, 60 k-points, spin-polarised): from 51 s (bands at 32 k-points) to 4.6 min (bands at 320 k-points) on 16 vCPUs (AMD EPYC), summing to 15 min.", "BoltzTraP2, band interpolation and Boltzmann transport (52 atoms, 8 bands, 501 irreducible k-points): 14 s on 4 vCPUs (AMD EPYC).", "Together these used 4.0 vCPU-hours."]}}